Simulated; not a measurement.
{"formula": "La5Y3", "space_group": "Pmmm", "property": "magnetic moments under pressure", "method": {"name": "r²SCAN, from cells of slightly less and more volume with the shape and atoms relaxed, at 0 K", "program": "dft", "known_error": "In our tests of r²SCAN on three strongly magnetic metals, the net moment's fall with pressure was within 12% of the measured one in two of them, but three times too small in YFe₂, and in 29 crystals whose d ln m/d ln V was 1 or more, another meta-GGA found no magnetic order in half, and typically differed by a factor of two in the rest."}, "caution": "The crystal's structure or ground state is in some doubt; see the notes after the results.", "values": {"log_moment_slope_with_log_volume": 2.94, "hydrostatic_bulk_modulus_GPa": 27.1}, "structure": {"cell": {"a": 5.251, "b": 5.243, "c": 10.559}, "sites": [["La", "1a", 0, 0, 0], ["La", "1c", 0, 0, 0.5], ["La", "1f", 0.5, 0.5, 0], ["La", "2r", 0, 0.5, 0.2484], ["Y", "1h", 0.5, 0.5, 0.5], ["Y", "2s", 0.5, 0, 0.2478]], "relaxed_in": "r²SCAN", "starting_structure": "a calculated one from the Alexandria database"}, "ground_state": {"method": "r²SCAN", "program": "dft", "energy_above_hull_meV_per_atom": 34, "magnetic_order": "antiferromagnetic"}, "notes_on_the_results": {"notes": ["With 2% less and more volume (steps of 0.02 in ln V), and the shape and atoms relaxed, in the same magnetic order, the pressure changes by +0.55 and −0.53 GPa, which is a bulk modulus of 27.1 GPa. Each 1% of volume changes a by 0.40%, b by 0.34% and c by 0.26%.", "The integral of the spin density's size, which is 0.57 μB per atom, changes by −6.19% when squeezed and by +5.56% when stretched, so d ln m/d ln V is 2.94.", "The remaining notes are on the crystal's structure and ground state.", "Only some starts reach its moments, and DFT often gives such a metal moments that the real one lacks, so this one's may not be real."]}, "run_times": {"this_property": ["r²SCAN relaxation in a fixed cell, 8 runs (16 atoms, 160 k-points, spin-polarised): from 47 s (1 step) to 3.2 min (2 steps) on 16 vCPUs, summing to 15 min."]}}